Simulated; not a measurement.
{"material": "Be on diamond(001)", "family": "contacts to diamond", "design": {"semiconductor": "diamond", "face": "(001)", "contact": "Be", "termination": null}, "name": "Be on diamond(001)", "semiconductor": "diamond", "semiconductor_face": "(001)", "contact": "Be", "contact_structure": "hcp", "contact_space_group": "P6_3/mmc", "spin": "none, so any magnetic order is left out", "terminating_element": null, "segregated_element": null, "method": "Periodic cells of alternating semiconductor and contact, each with two interfaces and its own orientation of the contact, which takes the strain. The learned potential PET-MAD chose each cell's endings and arrangement. Our DFT code then relaxed all but the semiconductor's middle in r²SCAN (PAW, 480 eV). A barrier joins r²SCAN's Fermi level to the bulk's HSE06 band edges through the electrostatic potential in that middle, with spin–orbit coupling in the valence edge. It and the interface energy are means of the cell's two interfaces. The interface energy is against the bulk semiconductor and the strained contact, whose strain energy is the learned potential's, at the chemical potentials given, which are in the middle of any range that is left free, and against the pure element for any added atoms. That with no reservoir has each cell at the potentials that favour it least, of those that the two crystals allow. A relaxation has settled once its forces are under 0.12 eV/Å and the next step promises under 0.03 eV, or once they are under 0.35 eV/Å and two steps have gained under 0.03 eV.", "check_against_measurements": {"summary": "This method failed its comparison with measurements on such contacts. Against published hole barriers of 38 contacts on bare or terminated diamond, it was 0.62 eV off (root mean square), and 0.31 eV too high on average. The difference between two contacts or terminations was 0.66 eV off, which ties with the 0.67 eV of predicting none. Compounds and interface energies are unchecked. That comparison came before terminated faces were made to keep their order, and a rerun of most of those cases was no better. The calculated gap is 5.30 eV, against a measured 5.47 (as quoted by Baumann and Nemanich, Journal of Applied Physics 83, 2072, 1998). So these values are this method's, and aren't known to be a real contact's.", "properties": {}}, "notes": ["every interface is clean and at 0 K; the search lets the outer 3 to 4 Å of each crystal mix, which for a reactive metal can take up most or all of the contact, as that may be only 11 Å thick", "the search is short and can miss the lowest arrangement, and the barriers have no image lowering or band bending", "the k-mesh is shifted to leave out the zone's centre, so states at a band's very edge aren't sampled; a negative barrier means that the Fermi level lies in the band, and its size is rough", "VASP supplied the band edges' small steps from the k-mesh to the true extrema, and the spin–orbit shift"], "caution": "Some of these results are doubtful; see the notes after them.", "electron_barrier_eV": 4.4, "hole_barrier_eV": 0.89, "hse06_band_gap_eV": 5.3, "interface_energy_J_per_m2": 4.09, "interface_energy_with_no_reservoir_J_per_m2": 4.09, "values_are": "means over the cells", "cells_without_a_result": 0, "barrier_standard_error_eV": 0.14, "barrier_standard_error_is": "from these cells' scatter", "chemical_potentials_against_the_elements_eV": {"C": 0.0, "Be": 0.0}, "cells": [{"contact_face": "(10-10)", "contact_strains_percent": [4.8, -0.1], "area_angstrom2": 50.7, "formula": "C175Be79", "electron_barrier_eV": 4.38, "hole_barrier_eV": 0.92, "interface_energy_J_per_m2": 4.32, "rough_electron_barriers_at_the_semiconductors_upper_and_lower_faces_from_the_field_in_its_middle_eV": [4.29, 4.46], "k_mesh": [4, 4, 1], "largest_force_eV_per_angstrom": 0.221, "relaxation_settled": true, "thickest_mixed_layer_angstrom": 0.0, "contact_atoms": 79, "contact_atoms_over_3.6_angstrom_from_the_semiconductors": 44, "structure_from_the_learned_potential": {"lattice_angstrom": [[5.035, 5.035, 0.0], [-5.035, 5.035, 0.0], [1.017, 0.425, 32.87]], "species": ["Be", "Be", "Be", "Be", "Be", "Be", "Be", "Be", "Be", "Be", "Be", "Be", "Be", "Be", "Be", "Be", "Be", "Be", "Be", "Be", "Be", "C", "C", "C", "C", "C", "C", "C", "C", "C", "C", "C", "C", "C", "C", "C", "C", "C", "C", "C", "C", "C", "C", "C", "C", "C", "C", "C", "C", "C", "C", "C", "C", "C", "C", "C", "C", "C", "C", "C", "C", "C", "C", "C", "C", "C", "C", "C", "C", "C", "C", "C", "C", "C", "C", "C", "C", "C", "C", "C", "C", "C", "C", "C", "C", "C", "C", "C", "C", "C", "C", "C", "C", "C", "C", "C", "C", "C", "C", "C", "C", "C", "C", "C", "C", "C", "C", "C", "C", "C", "C", "C", "C", "C", "C", "C", "C", "C", "C", "C", "C", "C", "C", "C", "C", "C", "C", "C", "C", "C", "C", "C", "C", "C", "C", "C", "C", "C", "C", "C", "C", "C", "C", "C", "C", "C", "C", "C", "C", "C", "C", "C", "C", "C", "C", "C", "C", "C", "C", "C", "C", "C", "C", "C", "C", "C", "C", "C", "C", "C", "C", "C", "C", "C", "C", "C", "C", "C", "C", "C", "C", "C", "C", "C", "C", "C", "C", "C", "C", "C", "C", "C", "C", "C", "C", "C", "Be", "Be", "Be", "Be", "Be", "Be", "Be", "Be", "Be", "Be", "Be", "Be", "Be", "Be", "Be", "Be", "Be", "Be", "Be", "Be", "Be", "Be", "Be", "Be", "Be", "Be", "Be", "Be", "Be", "Be", "Be", "Be", "Be", "Be", "Be", "Be", "Be", "Be", "Be", "Be", "Be", "Be", "Be", "Be", "Be", "Be", "Be", "Be", "Be", "Be", "Be", "Be", "Be", "Be", "Be", "Be", "Be", "Be"], "cartesian_positions_angstrom": [[-2.223, 3.297, -13.275], [1.889, 2.48, -13.265], [-0.622, 4.983, -13.238], [0.325, 0.795, -13.224], [3.639, 4.184, -13.143], [1.106, 6.648, -13.062], [-0.182, 2.912, -13.02], [0.797, 8.784, -12.744], [1.448, 4.522, -12.74], [-1.107, 7.033, -12.719], [3.384, 6.336, -12.714], [-2.669, 5.418, -12.545], [2.659, 3.221, -11.439], [2.257, 7.477, -11.27], [0.099, 5.505, -11.221], [-1.316, 3.927, -11.199], [4.958, 4.983, -11.103], [-0.056, 7.672, -11.08], [0.188, 2.248, -11.106], [2.48, 5.275, -10.951], [-2.487, 6.733, -9.952], [-0.043, 3.688, -9.861], [2.527, 3.711, -9.815], [-2.499, 3.354, -9.762], [-0.028, 1.221, -9.745], [-0.004, 8.739, -9.722], [0.045, 6.471, -9.723], [2.513, 6.61, -9.684], [1.24, 3.781, -8.998], [1.207, 1.243, -8.93], [1.265, 8.763, -8.925], [-1.247, 3.701, -8.925], [-1.19, 6.325, -8.914], [3.766, 3.77, -8.905], [-1.266, 1.289, -8.883], [1.276, 6.366, -8.866], [-1.253, 5.036, -8.063], [-3.748, 5.025, -8.053], [1.259, 5.043, -8.042], [1.247, 2.509, -8.027], [3.756, 5.031, -8.009], [-1.254, 7.552, -7.98], [-1.224, 2.51, -7.949], [1.247, 7.569, -7.934], [-2.506, 5.04, -7.149], [0.006, 5.027, -7.144], [0.006, 10.063, -7.136], [2.513, 2.518, -7.127], [2.508, 5.034, -7.123], [-0.002, 7.565, -7.076], [0.015, 2.514, -7.097], [-2.512, 2.522, -7.083], [-2.52, 6.293, -6.238], [0.008, 1.246, -6.226], [2.515, 3.777, -6.233], [-0.006, 6.287, -6.228], [0.009, 3.781, -6.232], [-0.006, 8.822, -6.216], [-2.513, 3.788, -6.227], [2.517, 6.29, -6.216], [1.262, 3.782, -5.342], [1.255, 6.288, -5.334], [-1.255, 1.257, -5.33], [-1.261, 6.289, -5.342], [3.774, 3.777, -5.335], [-1.255, 3.786, -5.344], [-3.775, 6.292, -5.341], [-3.776, 3.785, -5.333], [1.26, 2.522, -4.451], [-1.261, 7.549, -4.449], [1.259, 7.553, -4.449], [-1.258, 2.527, -4.448], [-1.26, 5.036, -4.448], [1.26, 5.033, -4.445], [3.774, 5.032, -4.446], [-3.774, 5.04, -4.446], [0.0, 0.0, -3.561], [0.0, 2.518, -3.561], [-2.518, 2.518, -3.561], [-2.518, 5.036, -3.561], [2.518, 2.518, -3.561], [2.518, 5.036, -3.561], [0.0, 5.036, -3.561], [0.0, 7.553, -3.561], [0.0, 1.259, -2.67], [0.0, 3.777, -2.67], [-2.518, 3.777, -2.67], [-2.518, 6.294, -2.67], [2.518, 3.777, -2.67], [2.518, 6.294, -2.67], [0.0, 6.294, -2.67], [0.0, 8.812, -2.67], [-3.777, 3.777, -1.78], [1.259, 1.259, -1.78], [-1.259, 1.259, -1.78], [-1.259, 3.777, -1.78], [-1.259, 6.294, -1.78], [3.777, 3.777, -1.78], [1.259, 3.777, -1.78], [1.259, 6.294, -1.78], [-3.777, 5.036, -0.89], [1.259, 2.518, -0.89], [-1.259, 2.518, -0.89], [-1.259, 5.036, -0.89], [-1.259, 7.553, -0.89], [3.777, 5.036, -0.89], [1.259, 5.036, -0.89], [1.259, 7.553, -0.89], [-2.518, 2.518, 0.0], [-2.518, 5.036, 0.0], [0.0, 0.0, 0.0], [0.0, 2.518, 0.0], [0.0, 5.036, 0.0], [0.0, 7.553, 0.0], [2.518, 2.518, 0.0], [2.518, 5.036, 0.0], [-2.518, 3.777, 0.89], [-2.518, 6.294, 0.89], [0.0, 1.259, 0.89], [0.0, 3.777, 0.89], [0.0, 6.294, 0.89], [0.0, 8.812, 0.89], [2.518, 3.777, 0.89], [2.518, 6.294, 0.89], [-1.259, 1.259, 1.78], [-1.259, 3.777, 1.78], [-3.777, 3.777, 1.78], [1.259, 1.259, 1.78], [1.259, 3.777, 1.78], [1.259, 6.294, 1.78], [-1.259, 6.294, 1.78], [3.777, 3.777, 1.78], [-1.259, 2.518, 2.67], [-1.259, 5.036, 2.67], [-3.777, 5.036, 2.67], [1.259, 2.518, 2.67], [1.259, 5.036, 2.67], [1.259, 7.553, 2.67], [-1.259, 7.553, 2.67], [3.777, 5.036, 2.67], [0.0, 0.0, 3.561], [0.0, 2.518, 3.561], [-2.518, 2.518, 3.561], [-2.518, 5.036, 3.561], [2.518, 2.518, 3.561], [2.518, 5.036, 3.561], [0.0, 5.036, 3.561], [0.0, 7.553, 3.561], [0.003, 1.276, 4.443], [0.007, 8.799, 4.452], [-2.522, 3.765, 4.453], [-2.515, 6.306, 4.453], [0.002, 3.763, 4.45], [2.526, 3.766, 4.452], [0.004, 6.302, 4.452], [2.514, 6.306, 4.45], [1.261, 1.263, 5.338], [1.265, 3.758, 5.335], [1.252, 6.302, 5.343], [-1.263, 3.762, 5.337], [-1.259, 1.261, 5.332], [-1.25, 6.303, 5.348], [1.257, 8.797, 5.351], [-1.244, 8.791, 5.338], [3.777, 5.024, 6.178], [1.249, 5.028, 6.173], [-3.772, 5.036, 6.195], [-1.26, 5.026, 6.192], [-1.271, 2.513, 6.263], [1.266, 2.511, 6.269], [1.24, 7.549, 6.293], [-1.25, 7.551, 6.29], [2.51, 5.026, 7.015], [5.036, 5.044, 7.043], [-2.514, 5.03, 7.058], [-0.002, 5.016, 7.048], [-0.002, 2.518, 7.159], [2.484, 7.548, 7.194], [-2.488, 7.557, 7.2], [-0.009, 7.546, 7.247], [-0.007, 1.218, 8.001], [2.5, 6.194, 7.998], [2.526, 3.87, 8.01], [-0.004, 3.813, 8.009], [-2.545, 3.852, 8.045], [-0.013, 8.936, 8.069], [-2.506, 6.211, 8.051], [-0.006, 6.158, 8.074], [3.765, 6.026, 8.823], [-3.784, 6.036, 8.847], [1.264, 4.064, 8.822], [-1.267, 4.023, 8.845], [1.267, 5.828, 8.867], [3.751, 4.241, 8.876], [-3.794, 4.17, 8.93], [-1.258, 5.888, 8.938], [-1.557, 2.646, 10.141], [1.604, 2.304, 10.175], [-3.99, 5.279, 10.398], [-1.174, 4.762, 10.416], [-1.282, 8.686, 10.498], [3.576, 5.636, 10.522], [1.326, 6.361, 10.512], [1.022, 8.355, 10.573], [-0.952, 6.704, 10.582], [1.47, 4.341, 10.553], [2.32, 7.288, 11.964], [-2.256, 7.778, 11.976], [0.254, 5.314, 11.993], [-0.229, 9.725, 12.0], [-1.204, 3.701, 12.208], [-3.763, 6.307, 12.205], [0.035, 7.523, 12.334], [2.528, 5.01, 12.293], [-0.8, 1.647, 12.532], [-3.294, 4.217, 12.519], [0.856, 3.326, 12.537], [-1.681, 5.804, 12.535], [-0.358, 4.608, 13.936], [-2.878, 7.134, 13.931], [-2.103, 2.878, 13.925], [-4.621, 5.4, 13.932], [1.289, 6.267, 13.818], [-1.232, 8.781, 13.818], [-2.488, 5.008, 14.432], [0.025, 2.481, 14.416], [0.833, 8.332, 14.413], [3.356, 5.818, 14.421], [-0.779, 6.711, 14.421], [1.741, 4.202, 14.42], [-1.231, 3.744, 15.823], [-3.748, 6.26, 15.824], [2.105, 7.091, 15.777], [-0.404, 9.599, 15.784], [0.464, 5.441, 15.788], [-2.055, 7.961, 15.785], [-3.338, 4.152, 16.348], [-0.828, 1.628, 16.352], [0.032, 7.524, 16.371], [2.552, 5.019, 16.356], [-1.642, 5.855, 16.361], [0.874, 3.33, 16.316], [-2.105, 2.894, 17.724], [-4.586, 5.385, 17.734], [1.293, 6.29, 17.727], [-1.207, 8.787, 17.714], [-0.37, 4.577, 17.712], [-2.918, 7.114, 17.725], [0.863, 8.36, 18.293], [3.392, 5.852, 18.279], [-0.835, 6.669, 18.309], [1.751, 4.22, 18.206], [-2.45, 5.007, 18.274], [-0.018, 2.421, 18.188]]}, "structure_relaxed_in_r2scan": {"lattice_angstrom": [[5.035, 5.035, 0.0], [-5.035, 5.035, 0.0], [0.999, 0.474, 32.955]], "species": ["Be", "Be", "Be", "Be", "Be", "Be", "Be", "Be", "Be", "Be", "Be", "Be", "Be", "Be", "Be", "Be", "Be", "Be", "Be", "Be", "Be", "C", "C", "C", "C", "C", "C", "C", "C", "C", "C", "C", "C", "C", "C", "C", "C", "C", "C", "C", "C", "C", "C", "C", "C", "C", "C", "C", "C", "C", "C", "C", "C", "C", "C", "C", "C", "C", "C", "C", "C", "C", "C", "C", "C", "C", "C", "C", "C", "C", "C", "C", "C", "C", "C", "C", "C", "C", "C", "C", "C", "C", "C", "C", "C", "C", "C", "C", "C", "C", "C", "C", "C", "C", "C", "C", "C", "C", "C", "C", "C", "C", "C", "C", "C", "C", "C", "C", "C", "C", "C", "C", "C", "C", "C", "C", "C", "C", "C", "C", "C", "C", "C", "C", "C", "C", "C", "C", "C", "C", "C", "C", "C", "C", "C", "C", "C", "C", "C", "C", "C", "C", "C", "C", "C", "C", "C", "C", "C", "C", "C", "C", "C", "C", "C", "C", "C", "C", "C", "C", "C", "C", "C", "C", "C", "C", "C", "C", "C", "C", "C", "C", "C", "C", "C", "C", "C", "C", "C", "C", "C", "C", "C", "C", "C", "C", "C", "C", "C", "C", "C", "C", "C", "C", "C", "C", "Be", "Be", "Be", "Be", "Be", "Be", "Be", "Be", "Be", "Be", "Be", "Be", "Be", "Be", "Be", "Be", "Be", "Be", "Be", "Be", "Be", "Be", "Be", "Be", "Be", "Be", "Be", "Be", "Be", "Be", "Be", "Be", "Be", "Be", "Be", "Be", "Be", "Be", "Be", "Be", "Be", "Be", "Be", "Be", "Be", "Be", "Be", "Be", "Be", "Be", "Be", "Be", "Be", "Be", "Be", "Be", "Be", "Be"], "cartesian_positions_angstrom": [[-2.235, 3.292, -13.231], [1.856, 2.458, -13.178], [-0.633, 4.966, -13.201], [0.317, 0.762, -13.159], [3.642, 4.17, -13.055], [1.078, 6.64, -12.975], [-0.208, 2.876, -12.991], [0.784, 8.752, -12.712], [1.442, 4.522, -12.715], [-1.122, 7.03, -12.709], [3.336, 6.288, -12.701], [-2.66, 5.418, -12.49], [2.664, 3.242, -11.411], [2.217, 7.48, -11.266], [0.103, 5.52, -11.209], [-1.296, 3.886, -11.138], [4.9, 4.985, -11.104], [-0.096, 7.688, -11.036], [0.364, 2.219, -11.048], [2.443, 5.266, -10.929], [-2.482, 6.717, -9.957], [-0.033, 3.722, -9.845], [2.537, 3.724, -9.799], [-2.504, 3.346, -9.762], [-0.057, 1.184, -9.74], [-0.003, 8.801, -9.712], [0.043, 6.41, -9.717], [2.499, 6.634, -9.677], [1.246, 3.779, -8.991], [1.188, 1.236, -8.944], [1.265, 8.77, -8.924], [-1.244, 3.703, -8.924], [-1.19, 6.318, -8.915], [3.772, 3.783, -8.894], [-1.277, 1.281, -8.894], [1.26, 6.364, -8.868], [-1.263, 5.034, -8.056], [-3.746, 5.026, -8.05], [1.255, 5.043, -8.041], [1.244, 2.506, -8.038], [3.75, 5.041, -8.005], [-1.254, 7.556, -7.987], [-1.224, 2.506, -7.958], [1.238, 7.57, -7.939], [-2.512, 5.04, -7.147], [0.001, 5.03, -7.146], [0.002, 10.064, -7.137], [2.51, 2.518, -7.134], [2.504, 5.031, -7.126], [-0.011, 7.567, -7.084], [0.012, 2.514, -7.106], [-2.513, 2.522, -7.094], [-2.523, 6.294, -6.243], [0.008, 1.248, -6.232], [2.507, 3.777, -6.234], [-0.008, 6.291, -6.228], [0.009, 3.78, -6.234], [-0.006, 8.822, -6.216], [-2.513, 3.785, -6.232], [2.516, 6.29, -6.223], [1.258, 3.779, -5.339], [1.256, 6.288, -5.339], [-1.257, 1.257, -5.337], [-1.265, 6.288, -5.345], [3.769, 3.777, -5.337], [-1.255, 3.784, -5.347], [-3.777, 6.288, -5.342], [-3.774, 3.783, -5.338], [1.26, 2.517, -4.452], [-1.261, 7.549, -4.452], [1.258, 7.553, -4.452], [-1.258, 2.524, -4.453], [-1.259, 5.034, -4.45], [1.259, 5.034, -4.448], [3.775, 5.035, -4.45], [-3.775, 5.035, -4.448], [0.0, 0.0, -3.561], [0.0, 2.518, -3.561], [-2.518, 2.518, -3.561], [-2.518, 5.036, -3.561], [2.518, 2.518, -3.561], [2.518, 5.036, -3.561], [0.0, 5.036, -3.561], [0.0, 7.553, -3.561], [0.0, 1.259, -2.67], [0.0, 3.777, -2.67], [-2.518, 3.777, -2.67], [-2.518, 6.294, -2.67], [2.518, 3.777, -2.67], [2.518, 6.294, -2.67], [0.0, 6.294, -2.67], [0.0, 8.812, -2.67], [-3.777, 3.777, -1.78], [1.259, 1.259, -1.78], [-1.259, 1.259, -1.78], [-1.259, 3.777, -1.78], [-1.259, 6.294, -1.78], [3.777, 3.777, -1.78], [1.259, 3.777, -1.78], [1.259, 6.294, -1.78], [-3.777, 5.036, -0.89], [1.259, 2.518, -0.89], [-1.259, 2.518, -0.89], [-1.259, 5.036, -0.89], [-1.259, 7.553, -0.89], [3.777, 5.036, -0.89], [1.259, 5.036, -0.89], [1.259, 7.553, -0.89], [-2.518, 2.518, 0.0], [-2.518, 5.036, 0.0], [0.0, 0.0, 0.0], [0.0, 2.518, 0.0], [0.0, 5.036, 0.0], [0.0, 7.553, 0.0], [2.518, 2.518, 0.0], [2.518, 5.036, 0.0], [-2.518, 3.777, 0.89], [-2.518, 6.294, 0.89], [0.0, 1.259, 0.89], [0.0, 3.777, 0.89], [0.0, 6.294, 0.89], [0.0, 8.812, 0.89], [2.518, 3.777, 0.89], [2.518, 6.294, 0.89], [-1.259, 1.259, 1.78], [-1.259, 3.777, 1.78], [-3.777, 3.777, 1.78], [1.259, 1.259, 1.78], [1.259, 3.777, 1.78], [1.259, 6.294, 1.78], [-1.259, 6.294, 1.78], [3.777, 3.777, 1.78], [-1.259, 2.518, 2.67], [-1.259, 5.036, 2.67], [-3.777, 5.036, 2.67], [1.259, 2.518, 2.67], [1.259, 5.036, 2.67], [1.259, 7.553, 2.67], [-1.259, 7.553, 2.67], [3.777, 5.036, 2.67], [0.0, 0.0, 3.561], [0.0, 2.518, 3.561], [-2.518, 2.518, 3.561], [-2.518, 5.036, 3.561], [2.518, 2.518, 3.561], [2.518, 5.036, 3.561], [0.0, 5.036, 3.561], [0.0, 7.553, 3.561], [-0.004, 1.272, 4.45], [-0.003, 8.8, 4.45], [-2.524, 3.764, 4.452], [-2.514, 6.307, 4.452], [-0.003, 3.763, 4.451], [2.516, 3.764, 4.449], [-0.0, 6.306, 4.451], [2.51, 6.307, 4.449], [1.262, 1.271, 5.336], [1.26, 3.763, 5.338], [1.25, 6.312, 5.344], [-1.267, 3.764, 5.339], [-1.267, 1.271, 5.334], [-1.254, 6.309, 5.346], [1.251, 8.803, 5.345], [-1.257, 8.802, 5.339], [3.776, 5.037, 6.178], [1.252, 5.037, 6.176], [-3.777, 5.042, 6.191], [-1.261, 5.032, 6.188], [-1.265, 2.518, 6.274], [1.268, 2.513, 6.274], [1.248, 7.56, 6.294], [-1.249, 7.555, 6.291], [2.514, 5.038, 7.018], [5.038, 5.053, 7.04], [-2.518, 5.036, 7.05], [-0.007, 5.023, 7.042], [0.001, 2.519, 7.178], [2.494, 7.55, 7.202], [-2.491, 7.559, 7.203], [-0.001, 7.554, 7.239], [-0.002, 1.212, 8.006], [2.506, 6.201, 8.005], [2.53, 3.874, 8.002], [-0.001, 3.828, 8.006], [-2.542, 3.864, 8.046], [-0.004, 8.939, 8.052], [-2.498, 6.208, 8.045], [0.006, 6.171, 8.058], [3.765, 5.968, 8.83], [-3.779, 6.011, 8.838], [1.269, 4.105, 8.826], [-1.26, 4.064, 8.839], [1.276, 5.826, 8.851], [3.763, 4.241, 8.846], [-3.795, 4.189, 8.92], [-1.243, 5.886, 8.918], [-1.705, 2.712, 10.061], [1.689, 2.316, 10.09], [-4.152, 5.316, 10.387], [-0.904, 4.76, 10.398], [-1.263, 8.752, 10.49], [3.536, 5.777, 10.636], [1.238, 6.363, 10.498], [0.985, 8.38, 10.589], [-0.997, 6.738, 10.586], [1.493, 4.305, 10.624], [2.307, 7.289, 11.93], [-2.312, 7.828, 11.934], [0.244, 5.344, 12.023], [-0.259, 9.761, 12.016], [-1.253, 3.745, 12.254], [-3.803, 6.329, 12.232], [0.004, 7.554, 12.298], [2.516, 5.034, 12.368], [-0.843, 1.664, 12.62], [-3.35, 4.215, 12.568], [0.817, 3.358, 12.581], [-1.707, 5.856, 12.56], [-0.39, 4.64, 14.004], [-2.909, 7.162, 13.978], [-2.152, 2.9, 13.972], [-4.658, 5.424, 13.979], [1.245, 6.318, 13.877], [-1.256, 8.804, 13.872], [-2.529, 5.034, 14.452], [-0.02, 2.506, 14.452], [0.808, 8.384, 14.528], [3.328, 5.86, 14.526], [-0.826, 6.729, 14.521], [1.706, 4.232, 14.498], [-1.276, 3.776, 15.903], [-3.787, 6.282, 15.893], [2.067, 7.125, 15.862], [-0.434, 9.631, 15.86], [0.426, 5.477, 15.842], [-2.087, 7.99, 15.842], [-3.386, 4.177, 16.464], [-0.874, 1.653, 16.456], [-0.009, 7.554, 16.467], [2.518, 5.048, 16.438], [-1.67, 5.896, 16.473], [0.84, 3.373, 16.397], [-2.151, 2.931, 17.833], [-4.627, 5.429, 17.837], [1.248, 6.303, 17.816], [-1.252, 8.806, 17.818], [-0.402, 4.616, 17.814], [-2.958, 7.151, 17.843], [0.829, 8.389, 18.393], [3.351, 5.882, 18.364], [-0.882, 6.687, 18.428], [1.718, 4.248, 18.308], [-2.498, 5.037, 18.35], [-0.066, 2.472, 18.26]]}}, {"contact_face": "(10-10)", "contact_strains_percent": [-0.5, -5.2], "area_angstrom2": 38.0, "formula": "C129Be62", "electron_barrier_eV": 4.57, "hole_barrier_eV": 0.73, "interface_energy_J_per_m2": 4.19, "k_mesh": [6, 4, 1], "largest_force_eV_per_angstrom": 0.199, "relaxation_settled": true, "thickest_mixed_layer_angstrom": 0.0, "contact_atoms": 62, "contact_atoms_over_3.6_angstrom_from_the_semiconductors": 34, "structure_from_the_learned_potential": {"lattice_angstrom": [[2.518, 5.035, 0.0], [-5.035, 5.035, 0.0], [-3.499, 0.046, 32.391]], "species": ["Be", "Be", "Be", "Be", "Be", "Be", "Be", "Be", "Be", "Be", "Be", "Be", "Be", "Be", "Be", "Be", "Be", "C", "C", "C", "C", "C", "C", "C", "C", "C", "C", "C", "C", "C", "C", "C", "C", "C", "C", "C", "C", "C", "C", "C", "C", "C", "C", "C", "C", "C", "C", "C", "C", "C", "C", "C", "C", "C", "C", "C", "C", "C", "C", "C", "C", "C", "C", "C", "C", "C", "C", "C", "C", "C", "C", "C", "C", "C", "C", "C", "C", "C", "C", "C", "C", "C", "C", "C", "C", "C", "C", "C", "C", "C", "C", "C", "C", "C", "C", "C", "C", "C", "C", "C", "C", "C", "C", "C", "C", "C", "C", "C", "C", "C", "C", "C", "C", "C", "C", "C", "C", "C", "C", "C", "C", "C", "C", "C", "C", "C", "C", "C", "C", "C", "C", "C", "C", "C", "C", "C", "C", "C", "C", "C", "C", "C", "C", "C", "C", "C", "Be", "Be", "Be", "Be", "Be", "Be", "Be", "Be", "Be", "Be", "Be", "Be", "Be", "Be", "Be", "Be", "Be", "Be", "Be", "Be", "Be", "Be", "Be", "Be", "Be", "Be", "Be", "Be", "Be", "Be", "Be", "Be", "Be", "Be", "Be", "Be", "Be", "Be", "Be", "Be", "Be", "Be", "Be", "Be", "Be"], "cartesian_positions_angstrom": [[-2.625, 3.926, -13.645], [-2.193, 7.912, -13.554], [-0.587, 4.949, -13.506], [0.814, 1.885, -13.324], [1.376, 5.906, -13.097], [-2.374, 5.88, -12.859], [-4.289, 4.861, -12.823], [-0.468, 7.021, -12.824], [-0.998, 2.967, -12.773], [1.161, 3.875, -12.708], [-2.662, 3.991, -11.551], [-2.388, 7.64, -11.353], [-0.092, 5.043, -11.35], [0.104, 2.794, -10.954], [2.298, 4.718, -10.922], [-3.533, 5.867, -10.885], [0.347, 7.192, -10.848], [0.019, 1.268, -9.892], [-2.523, 3.725, -9.837], [0.006, 5.893, -9.73], [-0.001, 4.15, -9.724], [-2.5, 6.748, -9.721], [-2.509, 8.427, -9.703], [1.301, 6.232, -8.946], [-1.283, 3.833, -8.941], [-1.228, 8.755, -8.931], [-3.792, 6.35, -8.92], [-1.251, 6.287, -8.918], [1.257, 3.778, -8.88], [-1.255, 2.51, -8.05], [-3.762, 5.035, -8.041], [-1.32, 5.046, -7.989], [-1.193, 7.537, -7.985], [1.325, 5.025, -7.982], [1.199, 2.53, -7.976], [0.004, 5.034, -7.126], [-2.513, 7.547, -7.118], [-2.494, 2.51, -7.113], [-2.531, 5.034, -7.108], [-5.006, 5.034, -7.109], [-0.023, 2.513, -7.113], [-2.504, 8.803, -6.225], [0.01, 6.285, -6.228], [-0.008, 3.776, -6.229], [-2.514, 3.772, -6.222], [-2.53, 6.293, -6.223], [0.006, 1.257, -6.222], [-1.258, 3.779, -5.334], [-1.261, 6.289, -5.342], [1.262, 3.773, -5.337], [-1.253, 8.803, -5.331], [1.266, 6.282, -5.336], [-3.778, 6.302, -5.331], [-1.259, 2.514, -4.45], [1.261, 5.03, -4.445], [-1.259, 5.034, -4.45], [-1.261, 7.545, -4.45], [1.257, 2.516, -4.443], [-3.775, 5.035, -4.451], [0.0, 0.0, -3.561], [0.0, 2.518, -3.561], [0.0, 5.036, -3.561], [0.0, 7.553, -3.561], [-2.518, 5.036, -3.561], [-2.518, 7.553, -3.561], [0.0, 1.259, -2.67], [0.0, 3.777, -2.67], [0.0, 6.294, -2.67], [-2.518, 3.777, -2.67], [-2.518, 6.294, -2.67], [-2.518, 8.812, -2.67], [-1.259, 8.812, -1.78], [-3.777, 6.294, -1.78], [1.259, 3.777, -1.78], [-1.259, 1.259, -1.78], [-1.259, 3.777, -1.78], [-1.259, 6.294, -1.78], [-3.777, 5.036, -0.89], [-3.777, 7.553, -0.89], [1.259, 5.036, -0.89], [-1.259, 2.518, -0.89], [-1.259, 5.036, -0.89], [-1.259, 7.553, -0.89], [0.0, 7.553, 0.0], [-2.518, 5.036, 0.0], [-2.518, 7.553, 0.0], [0.0, 0.0, 0.0], [0.0, 2.518, 0.0], [0.0, 5.036, 0.0], [-2.518, 3.777, 0.89], [-2.518, 6.294, 0.89], [-2.518, 8.812, 0.89], [0.0, 1.259, 0.89], [0.0, 3.777, 0.89], [0.0, 6.294, 0.89], [-1.259, 1.259, 1.78], [-1.259, 3.777, 1.78], [-1.259, 6.294, 1.78], [-1.259, 8.812, 1.78], [-3.777, 6.294, 1.78], [1.259, 3.777, 1.78], [-1.259, 2.518, 2.67], [-1.259, 5.036, 2.67], [-1.259, 7.553, 2.67], [-3.777, 5.036, 2.67], [-3.777, 7.553, 2.67], [1.259, 5.036, 2.67], [0.0, 0.0, 3.561], [0.0, 2.518, 3.561], [0.0, 5.036, 3.561], [-2.518, 2.518, 3.561], [-2.518, 5.036, 3.561], [-2.518, 7.553, 3.561], [-2.513, 8.819, 4.439], [-2.514, 3.768, 4.456], [-2.516, 6.288, 4.441], [0.001, 1.256, 4.443], [0.001, 6.295, 4.457], [0.0, 3.788, 4.45], [-3.771, 6.288, 5.313], [1.268, 3.808, 5.316], [-1.259, 8.793, 5.332], [-1.267, 6.281, 5.347], [1.264, 6.294, 5.345], [-1.259, 3.772, 5.361], [1.266, 2.56, 6.149], [-3.775, 4.998, 6.199], [-1.266, 7.528, 6.239], [-1.245, 2.498, 6.245], [1.273, 5.061, 6.252], [-1.27, 5.038, 6.256], [0.066, 2.508, 7.07], [-2.57, 7.57, 7.082], [0.0, 5.043, 7.141], [-2.562, 5.024, 7.137], [-4.986, 5.051, 7.138], [-0.002, 7.5, 7.154], [-2.882, 6.32, 7.926], [0.372, 1.287, 7.948], [0.029, 3.74, 7.998], [-2.522, 3.729, 8.043], [-2.534, 8.846, 8.053], [0.003, 6.25, 8.071], [-1.189, 3.6, 8.898], [1.242, 3.731, 8.911], [-1.304, 8.658, 8.902], [-1.467, 6.735, 9.033], [-1.039, 1.658, 9.051], [-3.729, 6.92, 9.458], [-0.11, 5.09, 9.529], [-2.428, 4.365, 9.83], [-1.636, 8.133, 10.568], [1.326, 4.002, 10.655], [-0.873, 3.06, 10.707], [-4.06, 5.14, 10.917], [-2.099, 6.048, 11.131], [-0.112, 6.886, 11.156], [-0.838, 0.991, 11.619], [-3.809, 7.086, 11.758], [-0.403, 4.933, 11.789], [-2.524, 3.937, 11.867], [-2.575, 9.329, 12.663], [-1.608, 2.449, 13.016], [0.39, 3.447, 13.009], [-3.127, 5.5, 13.048], [-1.152, 6.536, 13.039], [-1.352, 4.467, 13.689], [-2.921, 7.47, 13.728], [0.663, 5.458, 13.621], [-3.359, 3.476, 13.757], [0.124, 1.407, 13.613], [-2.125, 5.961, 15.004], [1.418, 3.966, 14.973], [-0.112, 6.963, 15.003], [-4.144, 4.973, 15.002], [-0.608, 2.944, 14.97], [-0.355, 4.963, 15.652], [-1.869, 7.979, 15.647], [-0.868, 0.938, 15.612], [-2.378, 3.949, 15.672], [-3.881, 6.982, 15.64], [-1.114, 6.475, 16.956], [-2.624, 9.494, 16.935], [-1.623, 2.444, 16.96], [-3.132, 5.457, 16.953], [0.383, 3.449, 16.958], [0.634, 5.491, 17.611], [-3.378, 3.442, 17.659], [0.15, 1.434, 17.595], [-1.39, 4.48, 17.668], [-2.858, 7.44, 17.659]]}, "structure_relaxed_in_r2scan": {"lattice_angstrom": [[2.518, 5.035, 0.0], [-5.035, 5.035, 0.0], [-3.526, 0.075, 32.544]], "species": ["Be", "Be", "Be", "Be", "Be", "Be", "Be", "Be", "Be", "Be", "Be", "Be", "Be", "Be", "Be", "Be", "Be", "C", "C", "C", "C", "C", "C", "C", "C", "C", "C", "C", "C", "C", "C", "C", "C", "C", "C", "C", "C", "C", "C", "C", "C", "C", "C", "C", "C", "C", "C", "C", "C", "C", "C", "C", "C", "C", "C", "C", "C", "C", "C", "C", "C", "C", "C", "C", "C", "C", "C", "C", "C", "C", "C", "C", "C", "C", "C", "C", "C", "C", "C", "C", "C", "C", "C", "C", "C", "C", "C", "C", "C", "C", "C", "C", "C", "C", "C", "C", "C", "C", "C", "C", "C", "C", "C", "C", "C", "C", "C", "C", "C", "C", "C", "C", "C", "C", "C", "C", "C", "C", "C", "C", "C", "C", "C", "C", "C", "C", "C", "C", "C", "C", "C", "C", "C", "C", "C", "C", "C", "C", "C", "C", "C", "C", "C", "C", "C", "C", "Be", "Be", "Be", "Be", "Be", "Be", "Be", "Be", "Be", "Be", "Be", "Be", "Be", "Be", "Be", "Be", "Be", "Be", "Be", "Be", "Be", "Be", "Be", "Be", "Be", "Be", "Be", "Be", "Be", "Be", "Be", "Be", "Be", "Be", "Be", "Be", "Be", "Be", "Be", "Be", "Be", "Be", "Be", "Be", "Be"], "cartesian_positions_angstrom": [[-2.605, 3.926, -13.754], [-2.207, 7.922, -13.631], [-0.45, 5.016, -13.619], [0.794, 1.888, -13.38], [1.421, 5.955, -12.749], [-2.346, 5.844, -12.866], [-4.282, 4.86, -12.875], [-0.466, 7.031, -12.853], [-0.975, 3.024, -12.816], [1.19, 3.888, -12.724], [-2.727, 3.902, -11.642], [-2.385, 7.593, -11.382], [-0.086, 5.013, -11.358], [0.1, 2.773, -10.948], [2.305, 4.723, -10.932], [-3.337, 5.609, -10.718], [0.29, 7.18, -10.856], [0.04, 1.254, -9.9], [-2.549, 3.781, -9.876], [0.001, 5.888, -9.725], [-0.011, 4.147, -9.725], [-2.497, 6.74, -9.71], [-2.52, 8.415, -9.712], [1.3, 6.222, -8.946], [-1.298, 3.84, -8.956], [-1.236, 8.754, -8.933], [-3.793, 6.354, -8.907], [-1.252, 6.294, -8.906], [1.249, 3.771, -8.882], [-1.258, 2.515, -8.069], [-3.774, 5.034, -8.043], [-1.325, 5.049, -7.997], [-1.2, 7.539, -7.992], [1.32, 5.02, -7.992], [1.201, 2.53, -7.98], [-0.001, 5.037, -7.133], [-2.517, 7.554, -7.123], [-2.494, 2.511, -7.125], [-2.541, 5.034, -7.115], [-5.013, 5.032, -7.114], [-0.024, 2.519, -7.12], [-2.501, 8.807, -6.227], [0.005, 6.288, -6.234], [-0.013, 3.78, -6.235], [-2.511, 3.773, -6.231], [-2.529, 6.298, -6.23], [-0.004, 1.259, -6.228], [-1.259, 3.78, -5.338], [-1.261, 6.292, -5.343], [1.259, 3.777, -5.347], [-1.25, 8.806, -5.337], [1.258, 6.288, -5.341], [-3.781, 6.299, -5.34], [-1.259, 2.515, -4.451], [1.259, 5.034, -4.451], [-1.259, 5.035, -4.449], [-1.258, 7.55, -4.449], [1.258, 2.52, -4.451], [-3.776, 5.037, -4.45], [0.0, 0.0, -3.561], [0.0, 2.518, -3.561], [0.0, 5.036, -3.561], [0.0, 7.553, -3.561], [-2.518, 5.036, -3.561], [-2.518, 7.553, -3.561], [0.0, 1.259, -2.67], [0.0, 3.777, -2.67], [0.0, 6.294, -2.67], [-2.518, 3.777, -2.67], [-2.518, 6.294, -2.67], [-2.518, 8.812, -2.67], [-1.259, 8.812, -1.78], [-3.777, 6.294, -1.78], [1.259, 3.777, -1.78], [-1.259, 1.259, -1.78], [-1.259, 3.777, -1.78], [-1.259, 6.294, -1.78], [-3.777, 5.036, -0.89], [-3.777, 7.553, -0.89], [1.259, 5.036, -0.89], [-1.259, 2.518, -0.89], [-1.259, 5.036, -0.89], [-1.259, 7.553, -0.89], [0.0, 7.553, 0.0], [-2.518, 5.036, 0.0], [-2.518, 7.553, 0.0], [0.0, 0.0, 0.0], [0.0, 2.518, 0.0], [0.0, 5.036, 0.0], [-2.518, 3.777, 0.89], [-2.518, 6.294, 0.89], [-2.518, 8.812, 0.89], [0.0, 1.259, 0.89], [0.0, 3.777, 0.89], [0.0, 6.294, 0.89], [-1.259, 1.259, 1.78], [-1.259, 3.777, 1.78], [-1.259, 6.294, 1.78], [-1.259, 8.812, 1.78], [-3.777, 6.294, 1.78], [1.259, 3.777, 1.78], [-1.259, 2.518, 2.67], [-1.259, 5.036, 2.67], [-1.259, 7.553, 2.67], [-3.777, 5.036, 2.67], [-3.777, 7.553, 2.67], [1.259, 5.036, 2.67], [0.0, 0.0, 3.561], [0.0, 2.518, 3.561], [0.0, 5.036, 3.561], [-2.518, 2.518, 3.561], [-2.518, 5.036, 3.561], [-2.518, 7.553, 3.561], [-2.517, 8.815, 4.44], [-2.517, 3.769, 4.454], [-2.516, 6.29, 4.448], [0.001, 1.256, 4.448], [-0.005, 6.29, 4.461], [-0.005, 3.79, 4.453], [-3.772, 6.29, 5.321], [1.263, 3.808, 5.32], [-1.26, 8.794, 5.332], [-1.268, 6.285, 5.358], [1.261, 6.295, 5.348], [-1.266, 3.775, 5.363], [1.26, 2.564, 6.158], [-3.774, 4.994, 6.206], [-1.274, 7.536, 6.248], [-1.252, 2.498, 6.248], [1.27, 5.059, 6.26], [-1.274, 5.04, 6.272], [0.059, 2.521, 7.077], [-2.575, 7.581, 7.085], [-0.001, 5.04, 7.153], [-2.566, 5.027, 7.152], [-4.984, 5.056, 7.141], [-0.009, 7.511, 7.155], [-2.9, 6.332, 7.932], [0.395, 1.29, 7.948], [0.026, 3.739, 8.004], [-2.532, 3.721, 8.049], [-2.53, 8.845, 8.045], [0.001, 6.265, 8.087], [-1.197, 3.603, 8.919], [1.248, 3.74, 8.922], [-1.304, 8.654, 8.903], [-1.502, 6.701, 9.06], [-1.014, 1.672, 9.023], [-3.735, 6.926, 9.463], [-0.08, 5.116, 9.485], [-2.388, 4.43, 9.862], [-1.658, 8.179, 10.544], [1.303, 4.005, 10.68], [-0.895, 3.055, 10.725], [-4.086, 5.159, 10.922], [-2.139, 6.09, 11.158], [-0.171, 6.9, 11.152], [-0.896, 0.997, 11.617], [-3.925, 7.097, 11.753], [-0.438, 4.949, 11.798], [-2.564, 3.948, 11.868], [-2.594, 9.378, 12.692], [-1.648, 2.474, 13.034], [0.361, 3.484, 13.041], [-3.157, 5.529, 13.054], [-1.178, 6.556, 13.053], [-1.386, 4.492, 13.711], [-2.954, 7.499, 13.727], [0.626, 5.486, 13.646], [-3.395, 3.504, 13.772], [0.085, 1.433, 13.654], [-2.152, 5.999, 15.021], [1.386, 4.002, 14.991], [-0.143, 6.997, 15.022], [-4.169, 5.009, 15.021], [-0.65, 2.975, 15.009], [-0.392, 4.99, 15.69], [-1.906, 8.014, 15.68], [-0.895, 0.973, 15.652], [-2.402, 3.984, 15.692], [-3.912, 7.02, 15.664], [-1.128, 6.52, 16.953], [-2.664, 9.521, 16.98], [-1.635, 2.492, 16.983], [-3.176, 5.49, 16.92], [0.363, 3.488, 17.016], [0.603, 5.536, 17.684], [-3.406, 3.471, 17.709], [0.122, 1.464, 17.655], [-1.458, 4.565, 17.772], [-2.865, 7.415, 17.757]]}}, {"contact_face": "(0001)", "contact_strains_percent": [2.2, -6.9], "area_angstrom2": 50.7, "formula": "C160Be90", "electron_barrier_eV": 4.01, "hole_barrier_eV": 1.29, "interface_energy_J_per_m2": 3.84, "k_mesh": [6, 4, 1], "largest_force_eV_per_angstrom": 0.348, "relaxation_settled": true, "thickest_mixed_layer_angstrom": 0.0, "contact_atoms": 90, "contact_atoms_over_3.6_angstrom_from_the_semiconductors": 48, "structure_from_the_learned_potential": {"lattice_angstrom": [[2.518, 5.035, 0.0], [-7.553, 5.035, 0.0], [3.057, -3.177, 32.194]], "species": ["Be", "Be", "Be", "Be", "Be", "Be", "Be", "Be", "Be", "Be", "Be", "Be", "Be", "Be", "Be", "Be", "Be", "Be", "Be", "Be", "Be", "C", "C", "C", "C", "C", "C", "C", "C", "C", "C", "C", "C", "C", "C", "C", "C", "C", "C", "C", "C", "C", "C", "C", "C", "C", "C", "C", "C", "C", "C", "C", "C", "C", "C", "C", "C", "C", "C", "C", "C", "C", "C", "C", "C", "C", "C", "C", "C", "C", "C", "C", "C", "C", "C", "C", "C", "C", "C", "C", "C", "C", "C", "C", "C", "C", "C", "C", "C", "C", "C", "C", "C", "C", "C", "C", "C", "C", "C", "C", "C", "C", "C", "C", "C", "C", "C", "C", "C", "C", "C", "C", "C", "C", "C", "C", "C", "C", "C", "C", "C", "C", "C", "C", "C", "C", "C", "C", "C", "C", "C", "C", "C", "C", "C", "C", "C", "C", "C", "C", "C", "C", "C", "C", "C", "C", "C", "C", "C", "C", "C", "C", "C", "C", "C", "C", "C", "C", "C", "C", "C", "C", "C", "C", "C", "C", "C", "C", "C", "C", "C", "C", "C", "C", "C", "C", "C", "C", "C", "C", "C", "Be", "Be", "Be", "Be", "Be", "Be", "Be", "Be", "Be", "Be", "Be", "Be", "Be", "Be", "Be", "Be", "Be", "Be", "Be", "Be", "Be", "Be", "Be", "Be", "Be", "Be", "Be", "Be", "Be", "Be", "Be", "Be", "Be", "Be", "Be", "Be", "Be", "Be", "Be", "Be", "Be", "Be", "Be", "Be", "Be", "Be", "Be", "Be", "Be", "Be", "Be", "Be", "Be", "Be", "Be", "Be", "Be", "Be", "Be", "Be", "Be", "Be", "Be", "Be", "Be", "Be", "Be", "Be", "Be"], "cartesian_positions_angstrom": [[-3.303, 3.837, -12.149], [0.528, 1.311, -12.138], [-4.754, 9.314, -12.139], [-3.121, 5.913, -12.13], [0.752, 3.378, -12.102], [-4.992, 7.23, -12.107], [-2.903, 7.987, -12.065], [-1.038, 6.804, -12.084], [0.896, 5.478, -12.024], [-5.165, 5.077, -12.049], [-1.215, 4.705, -11.959], [-1.384, 2.562, -11.902], [-6.333, 5.028, -10.276], [-0.049, 6.254, -10.226], [-4.726, 6.256, -10.231], [-2.414, 3.787, -10.224], [-4.685, 3.839, -10.217], [-5.305, 8.595, -10.209], [-0.344, 1.343, -10.187], [-0.135, 3.791, -10.188], [-2.35, 6.41, -10.192], [-6.33, 6.278, -8.987], [-3.746, 8.823, -8.986], [1.123, 3.77, -8.898], [-3.625, 6.295, -8.904], [-3.581, 3.782, -8.853], [-1.436, 1.257, -8.831], [-1.331, 3.781, -8.822], [-1.158, 6.304, -8.833], [1.226, 2.507, -8.096], [-3.726, 7.564, -8.102], [-6.298, 5.035, -8.08], [-3.705, 5.053, -8.032], [1.206, 5.015, -8.025], [-3.723, 2.537, -7.996], [-1.306, 2.509, -7.982], [-1.241, 5.041, -7.977], [-5.028, 7.55, -7.176], [2.508, 5.034, -7.149], [-5.022, 5.043, -7.152], [-2.494, 7.581, -7.118], [-0.012, 2.482, -7.124], [-2.489, 5.048, -7.077], [-0.003, 5.008, -7.067], [-2.516, 2.526, -7.048], [-5.016, 6.297, -6.27], [-5.043, 8.809, -6.27], [-0.004, 1.242, -6.233], [-5.023, 3.794, -6.24], [-2.51, 6.306, -6.224], [-0.001, 3.75, -6.213], [-2.511, 3.787, -6.181], [-0.006, 6.286, -6.199], [-6.28, 6.284, -5.367], [-3.778, 8.814, -5.365], [-3.767, 6.311, -5.347], [1.264, 3.765, -5.34], [-1.263, 1.241, -5.329], [-3.778, 3.791, -5.323], [-1.262, 6.302, -5.323], [-1.252, 3.77, -5.31], [-6.296, 5.03, -4.464], [-6.292, 7.539, -4.459], [-3.779, 7.561, -4.456], [-3.782, 5.048, -4.45], [1.264, 5.027, -4.442], [-3.78, 2.526, -4.441], [-1.258, 2.508, -4.438], [-1.257, 5.041, -4.437], [-5.036, 7.553, -3.561], [-7.553, 5.036, -3.561], [-2.518, 5.036, -3.561], [-2.518, 7.553, -3.561], [-5.036, 5.036, -3.561], [0.0, 2.518, -3.561], [0.0, 5.036, -3.561], [-2.518, 2.518, -3.561], [-5.036, 8.812, -2.67], [0.0, 1.259, -2.67], [-2.518, 6.294, -2.67], [-5.036, 3.777, -2.67], [-5.036, 6.294, -2.67], [0.0, 3.777, -2.67], [0.0, 6.294, -2.67], [-2.518, 3.777, -2.67], [-3.777, 6.294, -1.78], [-3.777, 8.812, -1.78], [-1.259, 3.777, -1.78], [-1.259, 6.294, -1.78], [-3.777, 3.777, -1.78], [-6.294, 6.294, -1.78], [1.259, 3.777, -1.78], [-1.259, 1.259, -1.78], [-3.777, 7.553, -0.89], [-6.294, 5.036, -0.89], [-1.259, 5.036, -0.89], [-3.777, 2.518, -0.89], [-3.777, 5.036, -0.89], [-6.294, 7.553, -0.89], [1.259, 5.036, -0.89], [-1.259, 2.518, -0.89], [-2.518, 5.036, 0.0], [-2.518, 7.553, 0.0], [0.0, 2.518, 0.0], [0.0, 5.036, 0.0], [-2.518, 2.518, 0.0], [-5.036, 5.036, 0.0], [-5.036, 7.553, 0.0], [-7.553, 5.036, 0.0], [-2.518, 6.294, 0.89], [-5.036, 3.777, 0.89], [0.0, 3.777, 0.89], [0.0, 6.294, 0.89], [-2.518, 3.777, 0.89], [-5.036, 6.294, 0.89], [-5.036, 8.812, 0.89], [0.0, 1.259, 0.89], [-1.259, 3.777, 1.78], [-1.259, 6.294, 1.78], [-6.294, 6.294, 1.78], [1.259, 3.777, 1.78], [-1.259, 1.259, 1.78], [-3.777, 3.777, 1.78], [-3.777, 6.294, 1.78], [-3.777, 8.812, 1.78], [-1.259, 5.036, 2.67], [-1.259, 7.553, 2.67], [-6.294, 7.553, 2.67], [1.259, 5.036, 2.67], [-1.259, 2.518, 2.67], [-3.777, 5.036, 2.67], [-3.777, 7.553, 2.67], [-6.294, 5.036, 2.67], [0.0, 2.518, 3.561], [0.0, 5.036, 3.561], [-5.036, 5.036, 3.561], [-5.036, 7.553, 3.561], [-7.553, 5.036, 3.561], [-2.518, 2.518, 3.561], [-2.518, 5.036, 3.561], [-2.518, 7.553, 3.561], [-5.041, 6.298, 4.434], [-5.04, 8.819, 4.441], [-5.035, 3.771, 4.432], [-2.523, 6.286, 4.442], [-0.005, 1.267, 4.453], [-2.515, 3.766, 4.457], [-0.003, 6.292, 4.463], [-0.004, 3.782, 4.462], [-3.774, 8.822, 5.308], [-3.785, 6.288, 5.303], [-6.296, 6.32, 5.329], [-3.782, 3.753, 5.326], [1.261, 3.788, 5.346], [-1.259, 1.27, 5.368], [-1.268, 6.28, 5.352], [-1.262, 3.775, 5.374], [-3.78, 7.548, 6.161], [-3.798, 5.015, 6.178], [-6.285, 5.058, 6.183], [-6.277, 7.586, 6.231], [-1.281, 7.526, 6.234], [1.271, 5.045, 6.248], [-1.278, 5.03, 6.26], [-1.263, 2.524, 6.28], [-5.043, 5.035, 7.087], [-4.99, 7.568, 7.093], [-2.572, 7.542, 7.103], [-2.59, 5.029, 7.14], [-7.499, 5.058, 7.133], [0.002, 5.045, 7.179], [0.038, 2.545, 7.201], [-2.561, 2.512, 7.208], [-4.971, 6.292, 7.931], [-5.114, 3.77, 7.939], [-4.858, 8.818, 7.941], [-2.701, 6.299, 7.961], [-2.669, 3.784, 8.005], [0.133, 1.273, 7.998], [-0.026, 6.288, 8.088], [0.044, 3.808, 8.092], [-3.929, 3.666, 9.304], [1.608, 3.698, 9.297], [-6.163, 6.276, 9.295], [-0.984, 1.49, 9.317], [-1.598, 6.243, 9.326], [-1.559, 3.827, 9.329], [-3.873, 6.284, 9.328], [-3.716, 8.844, 9.327], [0.049, 5.054, 9.379], [-4.888, 7.524, 10.999], [-5.059, 5.38, 11.065], [-4.648, 9.645, 11.122], [-1.116, 5.006, 11.153], [-0.862, 7.132, 11.173], [-2.722, 8.316, 11.189], [-1.289, 2.856, 11.209], [0.526, 1.676, 11.204], [-3.161, 4.173, 11.238], [0.993, 5.809, 11.246], [0.752, 3.742, 11.248], [-2.978, 6.247, 11.256], [-3.825, 5.272, 12.987], [-4.031, 3.173, 12.997], [-1.73, 6.115, 12.99], [-5.693, 6.535, 12.954], [-5.902, 4.438, 12.966], [-3.612, 7.377, 12.97], [-0.028, 2.752, 12.978], [-0.234, 0.648, 12.965], [-5.474, 8.629, 12.964], [-1.928, 4.016, 12.988], [-2.15, 1.921, 12.978], [0.166, 4.855, 12.998], [-2.974, 6.249, 14.773], [-3.182, 4.152, 14.767], [-0.874, 7.091, 14.759], [-4.86, 7.506, 14.748], [-5.074, 5.409, 14.753], [-2.764, 8.345, 14.764], [0.811, 3.731, 14.761], [0.6, 1.633, 14.76], [-4.649, 9.605, 14.754], [-1.083, 4.992, 14.761], [-1.29, 2.893, 14.765], [1.02, 5.831, 14.764], [-3.821, 5.272, 16.541], [-4.032, 3.173, 16.541], [-1.723, 6.109, 16.537], [-5.7, 6.533, 16.548], [-5.914, 4.436, 16.552], [-3.608, 7.371, 16.546], [-0.039, 2.752, 16.535], [-0.248, 0.656, 16.528], [-5.492, 8.632, 16.538], [-1.931, 4.012, 16.535], [-2.138, 1.913, 16.541], [0.171, 4.849, 16.543], [-2.986, 6.259, 18.334], [-3.192, 4.154, 18.322], [-0.869, 7.086, 18.303], [-4.87, 7.504, 18.335], [-5.077, 5.408, 18.345], [-2.779, 8.349, 18.334], [0.81, 3.733, 18.306], [0.605, 1.633, 18.318], [-4.643, 9.6, 18.332], [-1.073, 4.985, 18.324], [-1.292, 2.889, 18.312], [1.026, 5.826, 18.312]]}, "structure_relaxed_in_r2scan": {"lattice_angstrom": [[2.518, 5.035, 0.0], [-7.553, 5.035, 0.0], [3.038, -3.154, 32.22]], "species": ["Be", "Be", "Be", "Be", "Be", "Be", "Be", "Be", "Be", "Be", "Be", "Be", "Be", "Be", "Be", "Be", "Be", "Be", "Be", "Be", "Be", "C", "C", "C", "C", "C", "C", "C", "C", "C", "C", "C", "C", "C", "C", "C", "C", "C", "C", "C", "C", "C", "C", "C", "C", "C", "C", "C", "C", "C", "C", "C", "C", "C", "C", "C", "C", "C", "C", "C", "C", "C", "C", "C", "C", "C", "C", "C", "C", "C", "C", "C", "C", "C", "C", "C", "C", "C", "C", "C", "C", "C", "C", "C", "C", "C", "C", "C", "C", "C", "C", "C", "C", "C", "C", "C", "C", "C", "C", "C", "C", "C", "C", "C", "C", "C", "C", "C", "C", "C", "C", "C", "C", "C", "C", "C", "C", "C", "C", "C", "C", "C", "C", "C", "C", "C", "C", "C", "C", "C", "C", "C", "C", "C", "C", "C", "C", "C", "C", "C", "C", "C", "C", "C", "C", "C", "C", "C", "C", "C", "C", "C", "C", "C", "C", "C", "C", "C", "C", "C", "C", "C", "C", "C", "C", "C", "C", "C", "C", "C", "C", "C", "C", "C", "C", "C", "C", "C", "C", "C", "C", "Be", "Be", "Be", "Be", "Be", "Be", "Be", "Be", "Be", "Be", "Be", "Be", "Be", "Be", "Be", "Be", "Be", "Be", "Be", "Be", "Be", "Be", "Be", "Be", "Be", "Be", "Be", "Be", "Be", "Be", "Be", "Be", "Be", "Be", "Be", "Be", "Be", "Be", "Be", "Be", "Be", "Be", "Be", "Be", "Be", "Be", "Be", "Be", "Be", "Be", "Be", "Be", "Be", "Be", "Be", "Be", "Be", "Be", "Be", "Be", "Be", "Be", "Be", "Be", "Be", "Be", "Be", "Be", "Be"], "cartesian_positions_angstrom": [[-3.312, 3.838, -12.141], [0.506, 1.305, -12.154], [-4.764, 9.318, -12.144], [-3.136, 5.916, -12.126], [0.728, 3.357, -12.103], [-4.996, 7.241, -12.098], [-2.911, 7.988, -12.067], [-1.048, 6.818, -12.066], [0.88, 5.442, -11.997], [-5.191, 5.081, -12.023], [-1.231, 4.726, -11.921], [-1.407, 2.549, -11.878], [-6.363, 5.031, -10.253], [-0.056, 6.26, -10.199], [-4.746, 6.255, -10.24], [-2.403, 3.744, -10.186], [-4.723, 3.858, -10.228], [-5.321, 8.565, -10.225], [-0.362, 1.386, -10.207], [-0.135, 3.81, -10.186], [-2.369, 6.41, -10.188], [-6.332, 6.273, -8.964], [-3.762, 8.823, -8.968], [1.15, 3.772, -8.89], [-3.673, 6.292, -8.894], [-3.654, 3.777, -8.864], [-1.383, 1.254, -8.84], [-1.288, 3.78, -8.818], [-1.208, 6.308, -8.832], [1.213, 2.5, -8.095], [-3.746, 7.563, -8.095], [-6.302, 5.028, -8.07], [-3.729, 5.044, -8.044], [1.218, 5.022, -8.036], [-3.738, 2.536, -8.012], [-1.292, 2.507, -8.001], [-1.255, 5.043, -7.997], [-5.045, 7.549, -7.179], [2.507, 5.024, -7.141], [-5.025, 5.042, -7.152], [-2.504, 7.579, -7.13], [-0.016, 2.492, -7.121], [-2.509, 5.053, -7.097], [-0.006, 5.026, -7.091], [-2.516, 2.526, -7.074], [-5.032, 6.299, -6.272], [-5.035, 8.799, -6.267], [-0.006, 1.247, -6.243], [-5.03, 3.792, -6.25], [-2.518, 6.31, -6.233], [-0.008, 3.763, -6.231], [-2.518, 3.791, -6.216], [-0.003, 6.292, -6.215], [-6.292, 6.296, -5.362], [-3.775, 8.822, -5.36], [-3.781, 6.311, -5.351], [1.259, 3.763, -5.358], [-1.261, 1.249, -5.337], [-3.777, 3.786, -5.339], [-1.261, 6.299, -5.334], [-1.263, 3.769, -5.331], [-6.293, 5.042, -4.463], [-6.292, 7.55, -4.459], [-3.779, 7.566, -4.462], [-3.781, 5.044, -4.459], [1.262, 5.024, -4.457], [-3.779, 2.522, -4.451], [-1.256, 2.511, -4.446], [-1.259, 5.035, -4.449], [-5.036, 7.553, -3.561], [-7.553, 5.036, -3.561], [-2.518, 5.036, -3.561], [-2.518, 7.553, -3.561], [-5.036, 5.036, -3.561], [0.0, 2.518, -3.561], [0.0, 5.036, -3.561], [-2.518, 2.518, -3.561], [-5.036, 8.812, -2.67], [0.0, 1.259, -2.67], [-2.518, 6.294, -2.67], [-5.036, 3.777, -2.67], [-5.036, 6.294, -2.67], [0.0, 3.777, -2.67], [0.0, 6.294, -2.67], [-2.518, 3.777, -2.67], [-3.777, 6.294, -1.78], [-3.777, 8.812, -1.78], [-1.259, 3.777, -1.78], [-1.259, 6.294, -1.78], [-3.777, 3.777, -1.78], [-6.294, 6.294, -1.78], [1.259, 3.777, -1.78], [-1.259, 1.259, -1.78], [-3.777, 7.553, -0.89], [-6.294, 5.036, -0.89], [-1.259, 5.036, -0.89], [-3.777, 2.518, -0.89], [-3.777, 5.036, -0.89], [-6.294, 7.553, -0.89], [1.259, 5.036, -0.89], [-1.259, 2.518, -0.89], [-2.518, 5.036, 0.0], [-2.518, 7.553, 0.0], [0.0, 2.518, 0.0], [0.0, 5.036, 0.0], [-2.518, 2.518, 0.0], [-5.036, 5.036, 0.0], [-5.036, 7.553, 0.0], [-7.553, 5.036, 0.0], [-2.518, 6.294, 0.89], [-5.036, 3.777, 0.89], [0.0, 3.777, 0.89], [0.0, 6.294, 0.89], [-2.518, 3.777, 0.89], [-5.036, 6.294, 0.89], [-5.036, 8.812, 0.89], [0.0, 1.259, 0.89], [-1.259, 3.777, 1.78], [-1.259, 6.294, 1.78], [-6.294, 6.294, 1.78], [1.259, 3.777, 1.78], [-1.259, 1.259, 1.78], [-3.777, 3.777, 1.78], [-3.777, 6.294, 1.78], [-3.777, 8.812, 1.78], [-1.259, 5.036, 2.67], [-1.259, 7.553, 2.67], [-6.294, 7.553, 2.67], [1.259, 5.036, 2.67], [-1.259, 2.518, 2.67], [-3.777, 5.036, 2.67], [-3.777, 7.553, 2.67], [-6.294, 5.036, 2.67], [0.0, 2.518, 3.561], [0.0, 5.036, 3.561], [-5.036, 5.036, 3.561], [-5.036, 7.553, 3.561], [-7.553, 5.036, 3.561], [-2.518, 2.518, 3.561], [-2.518, 5.036, 3.561], [-2.518, 7.553, 3.561], [-5.031, 6.298, 4.439], [-5.03, 8.817, 4.441], [-5.034, 3.772, 4.44], [-2.513, 6.289, 4.442], [0.004, 1.265, 4.453], [-2.516, 3.77, 4.454], [0.002, 6.294, 4.459], [0.002, 3.778, 4.456], [-3.774, 8.818, 5.32], [-3.773, 6.288, 5.316], [-6.288, 6.302, 5.333], [-3.777, 3.772, 5.336], [1.267, 3.781, 5.342], [-1.253, 1.262, 5.362], [-1.26, 6.285, 5.352], [-1.259, 3.77, 5.365], [-3.77, 7.549, 6.179], [-3.784, 5.03, 6.2], [-6.289, 5.043, 6.197], [-6.281, 7.572, 6.227], [-1.267, 7.536, 6.226], [1.271, 5.039, 6.24], [-1.264, 5.028, 6.249], [-1.259, 2.517, 6.268], [-5.04, 5.028, 7.1], [-4.998, 7.562, 7.104], [-2.546, 7.536, 7.116], [-2.562, 5.026, 7.145], [-7.512, 5.051, 7.138], [0.01, 5.034, 7.171], [0.033, 2.532, 7.192], [-2.548, 2.508, 7.196], [-5.007, 6.288, 7.924], [-5.084, 3.764, 7.937], [-4.918, 8.818, 7.944], [-2.636, 6.294, 7.967], [-2.625, 3.778, 7.997], [0.108, 1.265, 7.994], [-0.016, 6.279, 8.066], [0.032, 3.791, 8.069], [-3.926, 3.657, 9.294], [1.618, 3.648, 9.313], [-6.161, 6.257, 9.292], [-0.974, 1.507, 9.329], [-1.568, 6.213, 9.332], [-1.552, 3.818, 9.345], [-3.888, 6.324, 9.29], [-3.724, 8.844, 9.301], [0.068, 5.038, 9.356], [-4.884, 7.527, 10.985], [-5.062, 5.351, 11.031], [-4.653, 9.671, 11.1], [-1.103, 4.994, 11.128], [-0.865, 7.124, 11.169], [-2.729, 8.295, 11.174], [-1.298, 2.834, 11.203], [0.533, 1.685, 11.208], [-3.159, 4.161, 11.231], [0.987, 5.793, 11.249], [0.754, 3.736, 11.261], [-2.982, 6.24, 11.246], [-3.845, 5.272, 12.986], [-4.051, 3.166, 13.002], [-1.742, 6.115, 13.003], [-5.702, 6.55, 12.969], [-5.913, 4.448, 12.964], [-3.629, 7.383, 12.972], [-0.044, 2.754, 12.996], [-0.246, 0.657, 12.977], [-5.486, 8.64, 12.978], [-1.936, 4.023, 13.0], [-2.165, 1.933, 12.989], [0.153, 4.86, 13.002], [-2.995, 6.249, 14.778], [-3.202, 4.152, 14.773], [-0.893, 7.09, 14.773], [-4.888, 7.51, 14.762], [-5.095, 5.408, 14.76], [-2.784, 8.342, 14.77], [0.783, 3.733, 14.78], [0.571, 1.639, 14.777], [-4.673, 9.61, 14.768], [-1.106, 4.988, 14.768], [-1.315, 2.889, 14.778], [0.998, 5.83, 14.774], [-3.827, 5.283, 16.549], [-4.039, 3.189, 16.547], [-1.736, 6.128, 16.552], [-5.714, 6.549, 16.567], [-5.921, 4.447, 16.566], [-3.618, 7.383, 16.559], [-0.054, 2.77, 16.554], [-0.261, 0.673, 16.548], [-5.507, 8.651, 16.557], [-1.941, 4.033, 16.549], [-2.15, 1.934, 16.559], [0.155, 4.868, 16.554], [-3.01, 6.265, 18.349], [-3.211, 4.168, 18.33], [-0.891, 7.098, 18.324], [-4.896, 7.51, 18.363], [-5.106, 5.408, 18.357], [-2.805, 8.353, 18.348], [0.796, 3.756, 18.324], [0.59, 1.65, 18.342], [-4.661, 9.61, 18.356], [-1.091, 4.989, 18.337], [-1.319, 2.899, 18.326], [1.005, 5.843, 18.323]]}}, {"contact_face": "(10-10)", "contact_strains_percent": [-1.6, -6.9], "area_angstrom2": 44.4, "formula": "C156Be74", "electron_barrier_eV": 4.66, "hole_barrier_eV": 0.64, "interface_energy_J_per_m2": 4.02, "rough_electron_barriers_at_the_semiconductors_upper_and_lower_faces_from_the_field_in_its_middle_eV": [4.84, 4.47], "k_mesh": [6, 4, 1], "largest_force_eV_per_angstrom": 0.334, "relaxation_settled": true, "thickest_mixed_layer_angstrom": 0.2, "contact_atoms": 74, "contact_atoms_over_3.6_angstrom_from_the_semiconductors": 42, "structure_from_the_learned_potential": {"lattice_angstrom": [[2.518, 5.035, 0.0], [-7.553, 2.518, 0.0], [-3.892, -1.419, 33.336]], "species": ["Be", "Be", "Be", "Be", "Be", "Be", "Be", "Be", "Be", "Be", "Be", "Be", "Be", "Be", "Be", "Be", "Be", "Be", "Be", "Be", "C", "C", "C", "C", "C", "C", "C", "C", "C", "C", "C", "C", "C", "C", "C", "C", "C", "C", "C", "C", "C", "C", "C", "C", "C", "C", "C", "C", "C", "C", "C", "C", "C", "C", "C", "C", "C", "C", "C", "C", "C", "C", "C", "C", "C", "C", "C", "C", "C", "C", "C", "C", "C", "C", "C", "C", "C", "C", "C", "C", "C", "C", "C", "C", "C", "C", "C", "C", "C", "C", "C", "C", "C", "C", "C", "C", "C", "C", "C", "C", "C", "C", "C", "C", "C", "C", "C", "C", "C", "C", "C", "C", "C", "C", "C", "C", "C", "C", "C", "C", "C", "C", "C", "C", "C", "C", "C", "C", "C", "C", "C", "C", "C", "C", "C", "C", "C", "C", "C", "C", "C", "C", "C", "C", "C", "C", "C", "C", "C", "C", "C", "C", "C", "C", "C", "C", "C", "C", "C", "C", "C", "C", "C", "C", "C", "C", "C", "C", "C", "C", "C", "C", "C", "C", "Be", "Be", "C", "Be", "C", "Be", "Be", "Be", "Be", "Be", "Be", "Be", "Be", "Be", "Be", "Be", "Be", "Be", "Be", "Be", "Be", "Be", "Be", "Be", "Be", "Be", "Be", "Be", "Be", "Be", "Be", "Be", "Be", "Be", "Be", "Be", "Be", "Be", "Be", "Be", "Be", "Be", "Be", "Be", "Be", "Be", "Be", "Be", "Be", "Be", "Be", "Be", "Be", "Be", "Be", "Be"], "cartesian_positions_angstrom": [[-0.107, 3.593, -13.713], [0.294, 1.45, -13.706], [-0.504, 5.713, -13.631], [-4.323, 6.86, -13.633], [-3.469, 2.761, -13.385], [-3.869, 4.852, -13.004], [-5.896, 5.435, -12.901], [-1.481, 2.112, -12.875], [-5.485, 3.332, -12.828], [-1.854, 4.235, -12.811], [1.352, 5.024, -12.836], [-2.381, 6.317, -12.738], [-0.086, 3.625, -11.546], [0.213, 1.243, -11.528], [-4.567, 6.566, -11.516], [-0.265, 5.905, -11.502], [-2.565, 2.886, -11.25], [-5.098, 4.681, -11.175], [-2.488, 4.945, -10.914], [-5.131, 2.634, -10.867], [-2.543, 1.644, -9.823], [-2.518, 6.298, -9.799], [-4.995, 5.908, -9.796], [0.014, 1.683, -9.774], [-0.0, 3.358, -9.772], [-2.537, 3.537, -9.676], [-5.01, 4.01, -9.642], [-1.264, 1.362, -8.967], [1.27, 3.687, -8.971], [-3.784, 1.326, -8.954], [-3.754, 6.234, -8.934], [-1.243, 3.71, -8.897], [-6.304, 3.849, -8.878], [-3.769, 3.774, -8.825], [1.258, 5.036, -8.126], [-1.226, 5.042, -8.063], [-6.336, 2.519, -8.046], [-3.821, 2.516, -7.964], [-3.722, 5.034, -7.959], [-1.27, 2.524, -7.939], [1.278, 2.525, -7.937], [2.497, 5.047, -7.164], [0.013, 5.037, -7.171], [-2.486, 5.05, -7.111], [-5.062, 2.518, -7.113], [-2.535, 2.522, -7.088], [-5.015, 5.042, -7.085], [0.006, 2.521, -7.089], [-5.039, 6.309, -6.238], [-2.517, 1.256, -6.237], [0.002, 3.785, -6.234], [-0.016, 1.258, -6.227], [-2.508, 3.789, -6.216], [-2.517, 6.302, -6.216], [-5.054, 3.78, -6.213], [-1.267, 1.254, -5.335], [-3.785, 6.298, -5.339], [1.258, 3.789, -5.343], [-3.771, 1.261, -5.335], [-3.781, 3.775, -5.339], [-6.307, 3.774, -5.329], [-1.255, 3.785, -5.333], [-1.256, 2.519, -4.451], [1.257, 2.525, -4.453], [-3.782, 5.036, -4.454], [-3.771, 2.522, -4.448], [1.26, 5.038, -4.448], [-1.259, 5.04, -4.448], [-6.296, 2.515, -4.448], [0.0, 0.0, -3.561], [0.0, 2.518, -3.561], [-5.036, 2.518, -3.561], [-5.036, 5.036, -3.561], [0.0, 5.036, -3.561], [-2.518, 2.518, -3.561], [-2.518, 5.036, -3.561], [0.0, 1.259, -2.67], [0.0, 3.777, -2.67], [-5.036, 3.777, -2.67], [-5.036, 6.294, -2.67], [-2.518, 1.259, -2.67], [-2.518, 3.777, -2.67], [-2.518, 6.294, -2.67], [-3.777, 6.294, -1.78], [-6.294, 3.777, -1.78], [-3.777, 1.259, -1.78], [-3.777, 3.777, -1.78], [1.259, 3.777, -1.78], [-1.259, 1.259, -1.78], [-1.259, 3.777, -1.78], [-6.294, 2.518, -0.89], [1.259, 2.518, -0.89], [-3.777, 2.518, -0.89], [-3.777, 5.036, -0.89], [1.259, 5.036, -0.89], [-1.259, 2.518, -0.89], [-1.259, 5.036, -0.89], [-2.518, 5.036, 0.0], [-5.036, 2.518, 0.0], [0.0, 5.036, 0.0], [-2.518, 2.518, 0.0], [-5.036, 5.036, 0.0], [0.0, 0.0, 0.0], [0.0, 2.518, 0.0], [-2.518, 6.294, 0.89], [-5.036, 3.777, 0.89], [-2.518, 1.259, 0.89], [-2.518, 3.777, 0.89], [-5.036, 6.294, 0.89], [0.0, 1.259, 0.89], [0.0, 3.777, 0.89], [-1.259, 3.777, 1.78], [-3.777, 1.259, 1.78], [1.259, 3.777, 1.78], [-1.259, 1.259, 1.78], [-3.777, 3.777, 1.78], [-3.777, 6.294, 1.78], [-6.294, 3.777, 1.78], [-1.259, 5.036, 2.67], [-3.777, 2.518, 2.67], [1.259, 5.036, 2.67], [-1.259, 2.518, 2.67], [-3.777, 5.036, 2.67], [-6.294, 2.518, 2.67], [1.259, 2.518, 2.67], [0.0, 2.518, 3.561], [0.0, 5.036, 3.561], [-5.036, 5.036, 3.561], [0.0, 0.0, 3.561], [-2.518, 2.518, 3.561], [-2.518, 5.036, 3.561], [-5.036, 2.518, 3.561], [-2.511, 1.265, 4.453], [-5.029, 6.296, 4.45], [0.004, 3.771, 4.448], [-2.512, 6.3, 4.446], [-2.522, 3.769, 4.452], [-5.034, 3.773, 4.452], [0.004, 1.259, 4.455], [-1.257, 3.76, 5.329], [-3.769, 6.302, 5.331], [-3.766, 1.268, 5.33], [1.26, 3.773, 5.334], [-3.784, 3.774, 5.345], [-1.248, 1.261, 5.35], [-6.295, 3.782, 5.347], [-1.245, 5.031, 6.162], [-3.796, 5.044, 6.195], [1.281, 5.026, 6.215], [-6.278, 2.524, 6.242], [1.23, 2.522, 6.24], [-3.769, 2.518, 6.259], [-1.264, 2.514, 6.273], [-2.51, 5.049, 6.997], [0.012, 5.022, 7.043], [-5.091, 5.049, 7.09], [-7.508, 2.513, 7.126], [-5.01, 2.528, 7.161], [-0.03, 2.515, 7.189], [-2.52, 2.516, 7.179], [-2.502, 6.227, 7.965], [-2.519, 3.891, 7.97], [-5.042, 6.284, 8.015], [-2.504, 1.154, 8.014], [-0.012, 3.834, 8.038], [-5.054, 3.847, 8.058], [0.023, 1.215, 8.114], [-3.767, 4.203, 8.793], [-3.748, 5.995, 8.809], [-1.26, 5.896, 8.831], [-1.297, 4.216, 8.868], [1.25, 3.975, 8.871], [-1.267, 0.942, 8.897], [-6.264, 3.776, 8.981], [-3.403, 3.181, 10.106], [-6.108, 2.406, 10.141], [-3.69, 1.484, 10.182], [-6.247, 5.026, 10.244], [-1.542, 3.689, 10.28], [-1.801, 1.868, 10.371], [1.303, 4.834, 10.361], [-3.523, 5.211, 10.359], [-1.029, 5.184, 11.358], [-0.518, 3.115, 11.595], [-4.13, 2.118, 11.708], [-4.866, 6.382, 11.825], [-0.198, 0.961, 11.866], [-4.534, 4.274, 11.891], [-2.496, 3.753, 11.843], [1.192, 2.436, 12.571], [0.803, 4.604, 12.566], [-5.913, 2.788, 12.596], [-3.006, 5.67, 12.612], [-2.077, 1.779, 12.679], [-0.966, 3.979, 13.615], [-4.134, 3.203, 13.722], [-1.274, 6.122, 13.732], [-5.06, 7.417, 13.83], [-4.658, 5.307, 13.837], [-0.42, 1.942, 13.899], [-3.164, 6.772, 14.514], [-6.094, 3.836, 14.522], [0.613, 5.544, 14.508], [1.002, 3.448, 14.515], [-2.326, 2.571, 14.612], [-2.761, 4.698, 14.545], [-4.851, 6.342, 15.795], [-0.225, 0.892, 15.814], [-1.065, 5.086, 15.756], [-0.64, 2.998, 15.809], [-4.018, 2.142, 15.786], [-4.43, 4.236, 15.798], [-5.906, 2.784, 16.543], [-6.313, 4.882, 16.524], [-2.118, 1.526, 16.502], [0.825, 4.46, 16.529], [-2.537, 3.622, 16.483], [-2.961, 5.717, 16.503], [-5.055, 7.384, 17.791], [-0.433, 1.942, 17.762], [-1.277, 6.134, 17.758], [-0.854, 4.028, 17.757], [-4.225, 3.217, 17.759], [-4.642, 5.305, 17.787], [-6.147, 3.816, 18.602], [1.041, 3.416, 18.556], [-2.33, 2.58, 18.45], [0.649, 5.527, 18.54], [-2.745, 4.663, 18.451], [-3.178, 6.748, 18.507]]}, "structure_relaxed_in_r2scan": {"lattice_angstrom": [[2.518, 5.035, 0.0], [-7.553, 2.518, 0.0], [-3.81, -1.415, 33.39]], "species": ["Be", "Be", "Be", "Be", "Be", "Be", "Be", "Be", "Be", "Be", "Be", "Be", "Be", "Be", "Be", "Be", "Be", "Be", "Be", "Be", "C", "C", "C", "C", "C", "C", "C", "C", "C", "C", "C", "C", "C", "C", "C", "C", "C", "C", "C", "C", "C", "C", "C", "C", "C", "C", "C", "C", "C", "C", "C", "C", "C", "C", "C", "C", "C", "C", "C", "C", "C", "C", "C", "C", "C", "C", "C", "C", "C", "C", "C", "C", "C", "C", "C", "C", "C", "C", "C", "C", "C", "C", "C", "C", "C", "C", "C", "C", "C", "C", "C", "C", "C", "C", "C", "C", "C", "C", "C", "C", "C", "C", "C", "C", "C", "C", "C", "C", "C", "C", "C", "C", "C", "C", "C", "C", "C", "C", "C", "C", "C", "C", "C", "C", "C", "C", "C", "C", "C", "C", "C", "C", "C", "C", "C", "C", "C", "C", "C", "C", "C", "C", "C", "C", "C", "C", "C", "C", "C", "C", "C", "C", "C", "C", "C", "C", "C", "C", "C", "C", "C", "C", "C", "C", "C", "C", "C", "C", "C", "C", "C", "C", "C", "C", "Be", "Be", "C", "Be", "C", "Be", "Be", "Be", "Be", "Be", "Be", "Be", "Be", "Be", "Be", "Be", "Be", "Be", "Be", "Be", "Be", "Be", "Be", "Be", "Be", "Be", "Be", "Be", "Be", "Be", "Be", "Be", "Be", "Be", "Be", "Be", "Be", "Be", "Be", "Be", "Be", "Be", "Be", "Be", "Be", "Be", "Be", "Be", "Be", "Be", "Be", "Be", "Be", "Be", "Be", "Be"], "cartesian_positions_angstrom": [[-0.194, 3.656, -13.712], [0.237, 1.468, -13.752], [-0.596, 5.693, -13.268], [-4.386, 6.898, -13.53], [-3.542, 2.715, -13.388], [-3.973, 4.827, -13.38], [-5.974, 5.43, -12.901], [-1.498, 2.146, -12.867], [-5.52, 3.35, -12.845], [-2.008, 4.182, -12.812], [1.324, 5.076, -12.834], [-2.525, 6.286, -12.543], [-0.012, 3.869, -11.539], [0.312, 1.398, -11.63], [-5.104, 6.726, -11.387], [0.993, 5.97, -10.952], [-2.672, 2.69, -11.274], [-5.014, 4.712, -11.249], [-2.257, 4.796, -10.791], [-5.268, 2.686, -10.824], [-2.537, 1.708, -9.743], [-2.514, 6.272, -9.861], [-5.018, 5.898, -9.786], [-0.002, 1.723, -9.789], [-0.013, 3.372, -9.769], [-2.544, 3.424, -9.67], [-5.016, 4.057, -9.676], [-1.256, 1.367, -8.918], [1.26, 3.684, -8.95], [-3.797, 1.31, -8.957], [-3.76, 6.222, -8.963], [-1.248, 3.696, -8.887], [-6.306, 3.854, -8.907], [-3.783, 3.763, -8.851], [1.26, 5.033, -8.107], [-1.233, 5.032, -8.067], [-6.326, 2.514, -8.082], [-3.835, 2.516, -7.973], [-3.725, 5.022, -7.983], [-1.252, 2.524, -7.918], [1.264, 2.52, -7.943], [2.512, 5.032, -7.174], [0.008, 5.028, -7.164], [-2.493, 5.032, -7.124], [-5.068, 2.513, -7.124], [-2.533, 2.514, -7.087], [-5.019, 5.027, -7.098], [0.01, 2.514, -7.072], [-5.037, 6.296, -6.242], [-2.522, 1.246, -6.236], [0.005, 3.78, -6.226], [-0.0, 1.245, -6.227], [-2.514, 3.778, -6.218], [-2.522, 6.291, -6.235], [-5.044, 3.77, -6.218], [-1.261, 1.248, -5.344], [-3.779, 6.292, -5.346], [1.26, 3.783, -5.341], [-3.781, 1.252, -5.343], [-3.778, 3.776, -5.336], [-6.296, 3.769, -5.333], [-1.258, 3.779, -5.338], [-1.256, 2.515, -4.452], [1.256, 2.519, -4.45], [-3.782, 5.035, -4.45], [-3.773, 2.515, -4.453], [1.26, 5.034, -4.447], [-1.261, 5.033, -4.45], [-6.293, 2.512, -4.449], [0.0, 0.0, -3.561], [0.0, 2.518, -3.561], [-5.036, 2.518, -3.561], [-5.036, 5.036, -3.561], [0.0, 5.036, -3.561], [-2.518, 2.518, -3.561], [-2.518, 5.036, -3.561], [0.0, 1.259, -2.67], [0.0, 3.777, -2.67], [-5.036, 3.777, -2.67], [-5.036, 6.294, -2.67], [-2.518, 1.259, -2.67], [-2.518, 3.777, -2.67], [-2.518, 6.294, -2.67], [-3.777, 6.294, -1.78], [-6.294, 3.777, -1.78], [-3.777, 1.259, -1.78], [-3.777, 3.777, -1.78], [1.259, 3.777, -1.78], [-1.259, 1.259, -1.78], [-1.259, 3.777, -1.78], [-6.294, 2.518, -0.89], [1.259, 2.518, -0.89], [-3.777, 2.518, -0.89], [-3.777, 5.036, -0.89], [1.259, 5.036, -0.89], [-1.259, 2.518, -0.89], [-1.259, 5.036, -0.89], [-2.518, 5.036, 0.0], [-5.036, 2.518, 0.0], [0.0, 5.036, 0.0], [-2.518, 2.518, 0.0], [-5.036, 5.036, 0.0], [0.0, 0.0, 0.0], [0.0, 2.518, 0.0], [-2.518, 6.294, 0.89], [-5.036, 3.777, 0.89], [-2.518, 1.259, 0.89], [-2.518, 3.777, 0.89], [-5.036, 6.294, 0.89], [0.0, 1.259, 0.89], [0.0, 3.777, 0.89], [-1.259, 3.777, 1.78], [-3.777, 1.259, 1.78], [1.259, 3.777, 1.78], [-1.259, 1.259, 1.78], [-3.777, 3.777, 1.78], [-3.777, 6.294, 1.78], [-6.294, 3.777, 1.78], [-1.259, 5.036, 2.67], [-3.777, 2.518, 2.67], [1.259, 5.036, 2.67], [-1.259, 2.518, 2.67], [-3.777, 5.036, 2.67], [-6.294, 2.518, 2.67], [1.259, 2.518, 2.67], [0.0, 2.518, 3.561], [0.0, 5.036, 3.561], [-5.036, 5.036, 3.561], [0.0, 0.0, 3.561], [-2.518, 2.518, 3.561], [-2.518, 5.036, 3.561], [-5.036, 2.518, 3.561], [-2.512, 1.268, 4.451], [-5.037, 6.295, 4.448], [-0.0, 3.77, 4.446], [-2.518, 6.302, 4.446], [-2.522, 3.767, 4.449], [-5.041, 3.775, 4.455], [-0.001, 1.26, 4.457], [-1.26, 3.76, 5.329], [-3.778, 6.302, 5.333], [-3.77, 1.264, 5.328], [1.254, 3.773, 5.337], [-3.785, 3.774, 5.341], [-1.253, 1.261, 5.355], [-6.3, 3.781, 5.353], [-1.255, 5.029, 6.167], [-3.801, 5.043, 6.196], [1.279, 5.026, 6.22], [-6.266, 2.524, 6.246], [1.229, 2.522, 6.249], [-3.773, 2.517, 6.261], [-1.274, 2.515, 6.279], [-2.518, 5.042, 7.007], [0.002, 5.02, 7.041], [-5.094, 5.05, 7.106], [-7.497, 2.514, 7.122], [-5.006, 2.52, 7.181], [-0.035, 2.514, 7.199], [-2.529, 2.514, 7.192], [-2.506, 6.217, 7.979], [-2.52, 3.882, 7.982], [-5.041, 6.296, 8.012], [-2.515, 1.15, 8.011], [-0.021, 3.84, 8.032], [-5.061, 3.839, 8.065], [0.015, 1.212, 8.11], [-3.776, 4.209, 8.802], [-3.758, 5.948, 8.808], [-1.256, 5.877, 8.825], [-1.297, 4.214, 8.858], [1.246, 4.076, 8.854], [-1.272, 0.858, 8.884], [-6.28, 3.768, 9.01], [-3.408, 3.157, 10.117], [-6.201, 2.35, 10.068], [-3.64, 1.458, 10.196], [-6.272, 5.142, 10.146], [-1.541, 3.663, 10.272], [-1.783, 1.869, 10.374], [1.269, 4.842, 10.399], [-3.51, 5.173, 10.362], [-1.022, 5.154, 11.332], [-0.523, 3.088, 11.609], [-4.125, 2.095, 11.717], [-4.841, 6.37, 11.816], [-0.196, 0.938, 11.854], [-4.506, 4.26, 11.907], [-2.479, 3.751, 11.827], [1.206, 2.422, 12.55], [0.796, 4.581, 12.59], [-5.909, 2.778, 12.636], [-2.984, 5.659, 12.632], [-2.069, 1.8, 12.706], [-0.964, 3.944, 13.628], [-4.128, 3.168, 13.764], [-1.257, 6.087, 13.749], [-5.051, 7.385, 13.877], [-4.647, 5.284, 13.87], [-0.388, 1.913, 13.93], [-3.146, 6.749, 14.55], [-6.076, 3.81, 14.588], [0.631, 5.524, 14.535], [1.017, 3.424, 14.553], [-2.308, 2.549, 14.65], [-2.754, 4.669, 14.569], [-4.835, 6.317, 15.855], [-0.203, 0.879, 15.878], [-1.055, 5.066, 15.804], [-0.615, 2.98, 15.877], [-4.016, 2.128, 15.841], [-4.424, 4.227, 15.87], [-5.89, 2.758, 16.59], [-6.3, 4.844, 16.608], [-2.101, 1.516, 16.547], [0.845, 4.434, 16.58], [-2.526, 3.602, 16.523], [-2.945, 5.687, 16.56], [-5.041, 7.403, 17.904], [-0.409, 1.928, 17.887], [-1.275, 6.143, 17.794], [-0.857, 4.03, 17.807], [-4.21, 3.215, 17.799], [-4.642, 5.322, 17.878], [-6.066, 3.823, 18.685], [1.028, 3.434, 18.621], [-2.311, 2.566, 18.503], [0.63, 5.533, 18.545], [-2.774, 4.642, 18.556], [-3.158, 6.746, 18.566]]}}], "notes_on_the_results": {"notes": ["at hole barriers under 0.59 eV the Fermi level is inside r²SCAN's own valence band, whose holes may hold the barrier up"]}, "run_times": ["structure search with the learned potential PET-MAD, 4 runs (191 to 254 atoms): 1,634 to 2,193 s each on 16 vCPUs (AMD EPYC, Intel Xeon).", "r²SCAN relaxation in our DFT code, 4 runs (191 to 254 atoms): 249 to 384 s each on 16 vCPUs (AMD EPYC, Intel Xeon).", "r²SCAN single point in our DFT code (254 atoms): 1,458 s on 16 vCPUs (AMD EPYC).", "r²SCAN single point in our DFT code, 3 runs (191 to 250 atoms): 131 to 334 s each on 16 vCPUs (AMD EPYC, Intel Xeon)."]}